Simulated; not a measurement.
{"defect": "a vacancy of Ga", "place": "4.1 Å into the Al₀.₅Ga₀.₅N from interface 1, the Ga face, (0001), of GaN under Al₀.₅Ga₀.₅N", "stack": "Al₀.₅Ga₀.₅N on GaN(0001)", "series": ["the Ga vacancy in a stack of Al₀.₅Ga₀.₅N on GaN(0001), by its depth at interface 1, the Ga face, (0001), of GaN under Al₀.₅Ga₀.₅N"], "model": "The clean cell has 320 atoms and is 12.7 × 11.0 Å in the plane. It repeats 13 Å of GaN and 13 Å of Al₀.₅Ga₀.₅N, with no vacuum. The cell is a coherent (0001) superlattice of 13 Å of GaN and 13 Å of Al₀.₅Ga₀.₅N, with GaN's r²SCAN lattice constant in the plane (a = 3.184 Å). The Al₀.₅Ga₀.₅N is stretched by 1.3%. An alloy is ordered, so that each site's four neighbours have their sublattice's mean composition, and its band edges differ somewhat from a random one's. The stack has no carriers to screen its interfaces' polarisation charges, so each layer has a field, and there is no electron gas. It was built from the ideal lattices, and r²SCAN relaxed its atoms and its period.", "method": "Plane-wave PAW DFT in our DFT code, with waves that fade out about a cutoff of 510 eV and end at 561, the one k-point (¼, ¼, ¼) and 0.01 eV of Gaussian smearing. The meta-GGA r²SCAN and the screened hybrid HSE06 each relaxed all the atoms, at a fixed lattice. The learned potential PET-MAD, which knows no charge, relaxed 86 starts near this site and proposed 30 forms. Rough neutral single points, and then the relaxed states' orbitals, suggested which charges could be stable with the Fermi level between about -0.3 and 3.9 eV on HSE06's scale below. No charge past ±4 was tried, nor past ±2 in a cell that differs from the clean one only by an O atom or an added H. r²SCAN relaxed the likeliest forms, and some that were built by rule, with the charge +4, +3, +2, +1, 0, −1, −2 or −3. In each charge that it held, it also relaxed any new form among the lowest two that another learned potential found from those forms and 32 or more distortions. That search had two rounds, whose starts and forms are counted together, repeats included. The second had more and other distortions, and handed up to twice as many forms to r²SCAN. HSE06 relaxed the lowest of them and further starts, with the charge +4, +3, +2, +1, 0, −1, −2 or −3. Each charge's lowest state was then solved again, in every functional, with a free spin and a search for lower electronic states. A charge counts only if it stays at the defect. Its periodic images are removed by this study's own solution of Komsa and Pasquarello's model, with a Gaussian charge and a fitted dipole between layers of calculated permittivity, lined up at the far atoms. As a check, HSE06 relaxed each state again in a cell of twice the area, without that search. A layer's band edges are calculated apart, in the same functional on a k-mesh, and lined up by the potential at its inner atoms. They are the bulk material's, and lack a thin layer's confinement, though a monolayer's are those of the lone sheet. A crystal's have r²SCAN's shift from spin–orbit coupling, which nothing else has, and a glass's lie in the tails of its bands. No energy has vibrations or temperature.", "known_errors": "Against 10 measured levels of dangling bonds at Si and SiC under SiO₂, HSE06 was 0.58 eV off on average (28% of the gap). That failed our check, as it did no better between like cases than predicting no change. On Si its +1/0 levels were on average 0.31 eV too low (28%), and its 0/−1 levels 0.13 eV too high (12%). On SiC those of a C adatom over a second-layer C, which may not be the measured centre, were 2.01 eV too high (62%). Against 46 measured levels of main-group defects in bulk crystals, placed in the middle of such stacks' channels, HSE06 gave a value for 43, and was 0.13 eV off on average (7% of the gap). That missed our marks, but beat predicting no change between like cases. Against 24 measured levels of transition metals placed likewise, HSE06 was 0.18 eV off on average (13% of the gap). That passed our check. Against 7 measured valence offsets of heterojunctions, HSE06 was 0.12 eV off on average (23% of their size). That missed our marks, but beat predicting no change between like cases. HSE06's isotropic hyperfine couplings were a median of 22% from 9 measured ones. That missed our marks, but beat predicting no change between like cases. A 4×4 k-mesh moved r²SCAN's formation energies of seven defects by up to 0.03 eV (about 1%) in a stack on Si that is 12 Å wide, and a Si vacancy's by 0.18 eV (about 5%) in one of 11 Å. The search for forms had one round unless the method says two, and it can miss a lower one, above all in a glass. After one round, a harder search put some charge over 0.1 eV lower in r²SCAN in 18 of 70 random defects, by 0.55 eV on average (19% of those formation energies) and up to 1.3. After two, a third round did so in 8 of 50 others, by 0.47 eV on average (23% of those formation energies) and up to 1.0. A state with fewer than two unpaired electrons had our DFT code's light search for lower electronic states, and its standard one lowered none of 180 such states. In 139 defects, VASP's r²SCAN levels on the same structures differed by 0.02 eV on average (0.8% of the first layer's HSE06 gap).", "notes": ["In HSE06's charge +4, +3 and +2 a neighbouring N has moved into the vacant site and left its own, which makes another defect. So a level between such a charge and another joins two different defects.", "A cell of twice the area moves HSE06's energy of charge +4 by +0.16 eV, so the values aren't converged to better than that.", "HSE06's charge +1 has opposed spins, and is a broken-symmetry state."], "conventions": "Edges, levels and orbitals count from each functional's own valence edge of GaN, where that layer comes nearest to the defect. A formation energy has the Fermi level there, and exchanges atoms with α-Ga. A solid element has its r²SCAN structure, a dense k-mesh, and no spin unless it's Cr, Mn, Fe, Co or Ni. A hybrid's energy for a metal is a doubtful zero, as the program often warned there of an unstable state, and its search lowered Co and Ni by 0.1 to 0.3 eV an atom. Atoms keep their numbers in the clean stack. The near atoms' places count from the defect's centre, with z across the layers. Each is at its periodic image nearest that, so a bond may cross the cell's edge. An IAO charge is an atom's charge in our DFT code's intrinsic atomic orbitals. A distortion includes any shift of whole layers against each other, which so small a cell can exaggerate.", "the_site_in_the_clean_stack_in_HSE06": {"atoms": [{"atom": "Ga224", "bonds_angstrom": ["N 1.960", "N 1.960", "N 1.960", "N 1.966"], "bond_angles_degrees": [107.6, 108.6, 108.8, 108.8, 111.5, 111.5], "iao_charge": 0.84}], "distances_between_its_neighbours_angstrom": [3.17, 3.18, 3.19, 3.19, 3.25, 3.25]}, "band_edges_eV": {"HSE06": {"GaN": {"valence": 0.0, "conduction": 3.21}, "Al₀.₅Ga₀.₅N": {"valence": -0.27, "conduction": 3.88}}, "HISS": {"GaN": {"valence": 0.0, "conduction": 4.06}, "Al₀.₅Ga₀.₅N": {"valence": -0.31, "conduction": 4.75}}, "TASK": {"GaN": {"valence": 0.0, "conduction": 3.11}, "Al₀.₅Ga₀.₅N": {"valence": -0.28, "conduction": 3.89}}, "r²SCAN": {"GaN": {"valence": 0.0, "conduction": 2.36}, "Al₀.₅Ga₀.₅N": {"valence": -0.27, "conduction": 3.09}}, "G₀W₀ from HSE06, in the bulk crystal, on HSE06's scale, with no like correction to the defect's levels": {"known_error": "G₀W₀'s edges aren't shown to be better than the hybrids'. It has no vertex terms or vibrations, its gap of Si is 1.41 eV, or 26% over the 1.12 measured at room temperature, and a start from r²SCAN made seven crystals' gaps 6 to 15% narrower.", "GaN": {"valence": -0.8, "conduction": 3.11}, "Al₀.₅Ga₀.₅N": {"valence": -1.14, "conduction": 3.86}}}, "lowest held charges as the Fermi level rises through the gap of GaN": {"HSE06": ["+4", "+3", "0", "−1", "−2", "−3"], "HISS": ["+4", "+3", "+1", "0", "−1", "−2", "−3"], "TASK": ["0", "−1", "−2", "−3"], "r²SCAN": ["0", "−1", "−2", "−3"]}, "charge_transition_levels": [{"charges": "+4/+3", "eV": {"HSE06": 0.05, "HISS": 0.5, "TASK": -0.52}, "against GaN": {"in the gap": ["HSE06", "HISS"], "under the valence edge": ["TASK"]}, "in_HSE06": {"both_charges_can_be_the_lowest": true, "mass_weighted_distortion_angstrom_root_u": 1.8, "from the edges of GaN, eV": {"over_valence": 0.05, "under_conduction": 3.16}, "from the edges of Al₀.₅Ga₀.₅N, eV": {"over_valence": 0.32, "under_conduction": 3.83}, "at the fixed atoms of charge +4": {"vertical_level_eV": 0.81, "relaxation_energy_eV": 0.76}, "eV in a cell of twice the area": 0.02}}, {"charges": "+3/+2", "eV": {"HSE06": 1.03, "HISS": 1.37, "TASK": 0.45, "r²SCAN": 0.4}, "against GaN": {"in the gap": ["HSE06", "HISS", "TASK", "r²SCAN"]}, "in_HSE06": {"both_charges_can_be_the_lowest": false, "mass_weighted_distortion_angstrom_root_u": 4.1, "note": "The two charges differ in their bonds, so the distortion and any relaxation energy include that rebonding, which may have a barrier.", "from the edges of GaN, eV": {"over_valence": 1.03, "under_conduction": 2.18}, "from the edges of Al₀.₅Ga₀.₅N, eV": {"over_valence": 1.3, "under_conduction": 2.85}, "at the fixed atoms of charge +3": {"vertical_level_eV": 2.15, "relaxation_energy_eV": 1.12}, "at the fixed atoms of charge +2": {"vertical_level_eV": -0.14, "relaxation_energy_eV": 1.17}, "eV in a cell of twice the area": 1.01}}, {"charges": "+3/0", "eV": {"HSE06": 0.68, "HISS": 0.96, "TASK": -0.06, "r²SCAN": -0.08}, "against GaN": {"in the gap": ["HSE06", "HISS"], "under the valence edge": ["TASK", "r²SCAN"]}, "in_HSE06": {"both_charges_can_be_the_lowest": true, "mass_weighted_distortion_angstrom_root_u": 11.3, "note": "The two charges differ in their bonds, so the distortion and any relaxation energy include that rebonding, which may have a barrier.", "from the edges of GaN, eV": {"over_valence": 0.68, "under_conduction": 2.53}, "from the edges of Al₀.₅Ga₀.₅N, eV": {"over_valence": 0.95, "under_conduction": 3.19}, "eV in a cell of twice the area": 0.64}}, {"charges": "+2/+1", "eV": {"HSE06": 0.36, "HISS": 0.12, "TASK": -0.61, "r²SCAN": -0.64}, "against GaN": {"in the gap": ["HSE06", "HISS"], "under the valence edge": ["TASK", "r²SCAN"]}, "in_HSE06": {"both_charges_can_be_the_lowest": false, "mass_weighted_distortion_angstrom_root_u": 10.6, "note": "The two charges differ in their bonds, so the distortion and any relaxation energy include that rebonding, which may have a barrier.", "from the edges of GaN, eV": {"over_valence": 0.36, "under_conduction": 2.85}, "from the edges of Al₀.₅Ga₀.₅N, eV": {"over_valence": 0.63, "under_conduction": 3.52}, "at the fixed atoms of charge +2": {"vertical_level_eV": 2.85, "relaxation_energy_eV": 2.5}, "eV in a cell of twice the area": 0.25}}, {"charges": "+1/0", "eV": {"HSE06": 0.66, "HISS": 1.4, "TASK": -0.01, "r²SCAN": -0.02}, "against GaN": {"in the gap": ["HSE06", "HISS"], "under the valence edge": ["TASK", "r²SCAN"]}, "in_HSE06": {"both_charges_can_be_the_lowest": false, "mass_weighted_distortion_angstrom_root_u": 1.3, "from the edges of GaN, eV": {"over_valence": 0.66, "under_conduction": 2.55}, "from the edges of Al₀.₅Ga₀.₅N, eV": {"over_valence": 0.93, "under_conduction": 3.22}, "at the fixed atoms of charge +1": {"vertical_level_eV": 1.04, "relaxation_energy_eV": 0.38}, "at the fixed atoms of charge 0": {"vertical_level_eV": 0.29, "relaxation_energy_eV": 0.37}, "eV in a cell of twice the area": 0.66}}, {"charges": "0/−1", "eV": {"HSE06": 1.38, "HISS": 1.68, "TASK": 0.83, "r²SCAN": 0.9}, "against GaN": {"in the gap": ["HSE06", "HISS", "TASK", "r²SCAN"]}, "in_HSE06": {"both_charges_can_be_the_lowest": true, "mass_weighted_distortion_angstrom_root_u": 1.8, "from the edges of GaN, eV": {"over_valence": 1.38, "under_conduction": 1.83}, "from the edges of Al₀.₅Ga₀.₅N, eV": {"over_valence": 1.65, "under_conduction": 2.5}, "at the fixed atoms of charge 0": {"vertical_level_eV": 2.03, "relaxation_energy_eV": 0.65}, "at the fixed atoms of charge −1": {"vertical_level_eV": 0.81, "relaxation_energy_eV": 0.57}, "eV in a cell of twice the area": 1.37}}, {"charges": "−1/−2", "eV": {"HSE06": 1.78, "HISS": 2.22, "TASK": 1.29, "r²SCAN": 1.32}, "against GaN": {"in the gap": ["HSE06", "HISS", "TASK", "r²SCAN"]}, "in_HSE06": {"both_charges_can_be_the_lowest": true, "mass_weighted_distortion_angstrom_root_u": 1.5, "from the edges of GaN, eV": {"over_valence": 1.78, "under_conduction": 1.43}, "from the edges of Al₀.₅Ga₀.₅N, eV": {"over_valence": 2.05, "under_conduction": 2.09}, "at the fixed atoms of charge −1": {"vertical_level_eV": 2.41, "relaxation_energy_eV": 0.62}, "at the fixed atoms of charge −2": {"vertical_level_eV": 1.21, "relaxation_energy_eV": 0.58}, "eV in a cell of twice the area": 1.83}}, {"charges": "−2/−3", "eV": {"HSE06": 2.13, "HISS": 2.64, "TASK": 1.63, "r²SCAN": 1.65}, "against GaN": {"in the gap": ["HSE06", "HISS", "TASK", "r²SCAN"]}, "in_HSE06": {"both_charges_can_be_the_lowest": true, "mass_weighted_distortion_angstrom_root_u": 1.6, "from the edges of GaN, eV": {"over_valence": 2.13, "under_conduction": 1.08}, "from the edges of Al₀.₅Ga₀.₅N, eV": {"over_valence": 2.4, "under_conduction": 1.74}, "at the fixed atoms of charge −2": {"vertical_level_eV": 2.92, "relaxation_energy_eV": 0.78}, "at the fixed atoms of charge −3": {"vertical_level_eV": 1.53, "relaxation_energy_eV": 0.6}, "eV in a cell of twice the area": 2.14}}], "U = E(q+1) + E(q−1) − 2E(q), in eV, by q": {"+3": {"HSE06": 0.98, "HISS": 0.87, "TASK": 0.96}, "+2": {"HSE06": -0.67, "HISS": -1.25, "TASK": -1.06, "r²SCAN": -1.04}, "+1": {"HSE06": 0.3, "HISS": 1.28, "TASK": 0.6, "r²SCAN": 0.62}, "0": {"HSE06": 0.72, "HISS": 0.28, "TASK": 0.84, "r²SCAN": 0.92}, "−1": {"HSE06": 0.41, "HISS": 0.54, "TASK": 0.46, "r²SCAN": 0.43}, "−2": {"HSE06": 0.35, "HISS": 0.42, "TASK": 0.34, "r²SCAN": 0.32}}, "charge_states": [{"charge": "+4", "formation_energy_eV": {"HSE06": 5.73, "HISS": 4.69}, "in_HSE06": {"net_spin_moment_mu_B": 1, "atoms": [{"atom": "N240", "bonds_angstrom": {"N197": 1.264, "Al244": 1.994, "Al245": 2.119}, "bond_angles_degrees": [110.9, 116.8, 118.9], "iao_charge": -0.42, "iao_charge_in_the_clean_stack": -0.96}, {"atom": "N196", "bonds_angstrom": {"N197": 1.4, "Al216": 2.02, "Al180": 2.068, "Ga220": 2.091}, "bond_angles_degrees": [98.9, 101.6, 104.4, 107.5, 120.2, 122.4], "iao_charge": -0.6, "iao_charge_in_the_clean_stack": -0.96}, {"atom": "N197", "bonds_angstrom": {"N240": 1.264, "N196": 1.4}, "bond_angles_degrees": [120.2], "iao_charge": 0.07, "iao_charge_in_the_clean_stack": -0.96}, {"atom": "N203", "bonds_angstrom": {"Al215": 1.885, "Al211": 1.893, "Ga187": 1.956}, "bond_angles_degrees": [112.4, 113.8, 120.9], "iao_charge": -0.68, "iao_charge_in_the_clean_stack": -0.96}, {"atom": "Al181", "bonds_angstrom": {"N161": 1.845, "N169": 1.847, "N176": 1.848, "N133": 2.218}, "bond_angles_degrees": [94.5, 94.7, 94.9, 118.5, 118.7, 120.7], "iao_charge": 1.12, "iao_charge_in_the_clean_stack": 1.08}, {"atom": "Al209", "bonds_angstrom": {"N225": 1.815, "N205": 1.816, "N201": 1.824}, "bond_angles_degrees": [115.0, 115.4, 123.8], "iao_charge": 1.14, "iao_charge_in_the_clean_stack": 1.08}, {"atom": "Ga217", "bonds_angstrom": {"N206": 1.867, "N193": 1.871, "N233": 1.88}, "bond_angles_degrees": [115.7, 115.9, 122.0], "iao_charge": 0.91, "iao_charge_in_the_clean_stack": 0.84}, {"atom": "Ga251", "bonds_angstrom": {"N267": 1.873, "N227": 1.876, "N231": 1.88}, "bond_angles_degrees": [116.9, 117.0, 118.7], "iao_charge": 0.9, "iao_charge_in_the_clean_stack": 0.84}], "distances_across_the_defect_angstrom": {"N240–N197": 1.26, "N196–N197": 1.4, "N240–N196": 2.31, "N197–N203": 2.94, "N196–N203": 3.39, "N240–N203": 3.39}, "new_bonds_angstrom": {"N133–Al181": 2.22, "N196–N197": 1.4, "N197–N240": 1.26}, "broken_bonds_angstrom": {"Al181–N197": 3.95, "N197–Al209": 3.09, "N197–Ga217": 3.79, "N240–Ga251": 2.96}, "largest_move_of_a_host_atom_angstrom": {"within 5 Å": 2.0, "beyond": 0.21}, "hirshfeld_spins": {"N203": 0.74}, "hyperfine_couplings_MHz": [{"atom": "N203", "isotope": "N-14", "isotropic": 28.2, "principal_values": [-10.7, -10.0, 105.3]}, {"atom": "Ga187", "isotope": "Ga-69", "isotropic": -95.0, "principal_values": [-100.4, -96.5, -88.0]}, {"atom": "Al215", "isotope": "Al-27", "isotropic": -32.0, "principal_values": [-33.7, -32.9, -29.4]}, {"atom": "Al211", "isotope": "Al-27", "isotropic": -30.7, "principal_values": [-32.5, -31.6, -28.1]}], "localised_orbitals": [{"eV": 0.64, "spin": "down", "filling": 0.0, "share_on_the_near_atoms": 0.83, "largest_shares": {"N203": 0.66}}, {"eV": 1.5, "spin": "up", "filling": 0.0, "share_on_the_near_atoms": 0.83, "largest_shares": {"N197": 0.33, "N240": 0.24, "N196": 0.08, "Ga251": 0.07}}, {"eV": 1.53, "spin": "down", "filling": 0.0, "share_on_the_near_atoms": 0.82, "largest_shares": {"N197": 0.32, "N240": 0.22, "N196": 0.07, "Ga251": 0.07}}], "included_correction_for_periodic_images_eV": 1.41, "near_atoms_angstrom": {"N197": [-0.65, -0.15, 0.2], "N240": [-0.5, -0.09, 1.45], "N196": [-1.49, 0.76, -0.46], "N203": [1.87, 1.08, -0.66], "Al180": [-1.52, 0.85, -2.52], "Al245": [-0.05, -1.9, 2.45], "N176": [0.02, -0.01, -3.14], "Ga220": [-1.56, 2.79, 0.06], "Ga187": [1.64, 0.92, -2.6], "Al244": [-1.78, 1.02, 2.52], "Al211": [1.62, 2.84, -0.01], "Al215": [3.27, 0.0, -0.02], "Al216": [-3.28, -0.05, 0.04], "Ga251": [1.92, 1.14, 2.63], "Ga217": [1.92, -2.93, 0.07], "Al209": [-1.94, -2.95, 0.1], "N233": [1.55, -2.74, 1.91], "N225": [-1.61, -2.76, 1.87], "N205": [-3.2, -1.83, -0.58], "N231": [3.24, 0.03, 1.87], "N227": [1.63, 2.83, 1.88], "N206": [3.25, -1.81, -0.6], "Al181": [0.04, -1.85, -3.3], "N161": [-1.56, -2.76, -3.15], "N169": [1.61, -2.8, -3.15], "N267": [1.62, 0.96, 4.47], "N201": [-1.57, -4.6, -0.59], "N193": [1.56, -4.61, -0.67], "N133": [0.02, -1.84, -5.51]}}, "change of HSE06's formation energy in a cell of twice the area, eV": 0.16}, {"charge": "+3", "formation_energy_eV": {"HSE06": 5.78, "HISS": 5.19, "r²SCAN": 7.67}, "in_HSE06": {"net_spin_moment_mu_B": 0, "atoms": [{"atom": "N240", "bonds_angstrom": {"N197": 1.263, "Al244": 1.981, "Al245": 2.085}, "bond_angles_degrees": [112.2, 116.1, 118.5], "iao_charge": -0.43, "iao_charge_in_the_clean_stack": -0.96}, {"atom": "N196", "bonds_angstrom": {"N197": 1.405, "Al216": 2.0, "Al180": 2.066, "Ga220": 2.088}, "bond_angles_degrees": [97.8, 101.0, 105.0, 108.4, 120.2, 123.0], "iao_charge": -0.6, "iao_charge_in_the_clean_stack": -0.96}, {"atom": "N197", "bonds_angstrom": {"N240": 1.263, "N196": 1.405}, "bond_angles_degrees": [120.0], "iao_charge": 0.1, "iao_charge_in_the_clean_stack": -0.96}, {"atom": "N203", "bonds_angstrom": {"Al215": 1.806, "Al211": 1.813, "Ga187": 1.875}, "bond_angles_degrees": [108.9, 110.2, 118.0], "iao_charge": -1.07, "iao_charge_in_the_clean_stack": -0.96}, {"atom": "Al181", "bonds_angstrom": {"N176": 1.835, "N169": 1.844, "N161": 1.846, "N133": 2.298}, "bond_angles_degrees": [93.0, 93.4, 93.4, 118.5, 119.1, 121.4], "iao_charge": 1.12, "iao_charge_in_the_clean_stack": 1.08}, {"atom": "Al209", "bonds_angstrom": {"N205": 1.816, "N225": 1.817, "N201": 1.826}, "bond_angles_degrees": [114.5, 115.4, 123.5], "iao_charge": 1.13, "iao_charge_in_the_clean_stack": 1.08}, {"atom": "Ga217", "bonds_angstrom": {"N206": 1.862, "N193": 1.875, "N233": 1.885}, "bond_angles_degrees": [115.1, 116.1, 122.2], "iao_charge": 0.91, "iao_charge_in_the_clean_stack": 0.84}, {"atom": "Ga251", "bonds_angstrom": {"N227": 1.872, "N231": 1.875, "N267": 1.893}, "bond_angles_degrees": [115.7, 115.8, 119.7], "iao_charge": 0.91, "iao_charge_in_the_clean_stack": 0.84}], "distances_across_the_defect_angstrom": {"N240–N197": 1.26, "N196–N197": 1.41, "N240–N196": 2.31, "N197–N203": 2.86, "N240–N203": 3.28, "N196–N203": 3.29}, "new_bonds_angstrom": {"N133–Al181": 2.3, "N196–N197": 1.41, "N197–N240": 1.26}, "broken_bonds_angstrom": {"Al181–N197": 3.91, "N197–Al209": 3.02, "N197–Ga217": 3.77, "N240–Ga251": 2.96}, "largest_move_of_a_host_atom_angstrom": {"within 5 Å": 1.99, "beyond": 0.18}, "localised_orbitals": [{"eV": -0.46, "spin": "both", "filling": 1.0, "share_on_the_near_atoms": 0.6, "largest_shares": {"N203": 0.48}}, {"eV": 1.91, "spin": "both", "filling": 0.0, "share_on_the_near_atoms": 0.83, "largest_shares": {"N197": 0.33, "N240": 0.23, "Ga251": 0.08, "N196": 0.07}}, {"eV": 2.49, "spin": "both", "filling": 0.0, "share_on_the_near_atoms": 0.58, "largest_shares": {"Ga217": 0.26, "Al209": 0.14, "N197": 0.07, "N193": 0.06}}], "included_correction_for_periodic_images_eV": 0.77, "near_atoms_angstrom": {"N197": [-0.69, -0.19, 0.22], "N240": [-0.53, -0.11, 1.47], "N196": [-1.51, 0.75, -0.44], "N203": [1.77, 1.02, -0.59], "Al180": [-1.51, 0.85, -2.51], "Al245": [-0.06, -1.9, 2.44], "Ga187": [1.65, 0.92, -2.46], "N176": [0.02, -0.01, -3.14], "Ga220": [-1.54, 2.77, 0.05], "Al215": [3.19, 0.06, -0.05], "Al211": [1.64, 2.74, -0.05], "Al244": [-1.77, 1.01, 2.52], "Al216": [-3.28, -0.05, 0.04], "Ga251": [1.91, 1.13, 2.59], "Ga217": [1.92, -2.91, 0.07], "Al209": [-1.93, -2.94, 0.1], "N233": [1.54, -2.74, 1.91], "N225": [-1.61, -2.77, 1.88], "Al181": [0.04, -1.84, -3.25], "N205": [-3.2, -1.84, -0.58], "N231": [3.25, 0.03, 1.87], "N206": [3.26, -1.8, -0.6], "N227": [1.64, 2.84, 1.88], "N161": [-1.56, -2.76, -3.14], "N169": [1.61, -2.8, -3.15], "N267": [1.62, 0.96, 4.45], "N201": [-1.56, -4.6, -0.58], "N193": [1.56, -4.6, -0.66], "N133": [0.03, -1.84, -5.55]}}, "change of HSE06's formation energy in a cell of twice the area, eV": 0.13, "higher_forms_without_the_electronic_search": {"r²SCAN": [{"eV_higher": 0.29, "net_spin_moment_mu_B": 0, "new_bonds_angstrom": {"N133–Al181": 2.27, "N196–N197": 1.6, "N197–N203": 1.62, "N197–N240": 1.57}, "broken_bonds_angstrom": {"Al181–N197": 3.9, "N197–Al209": 3.63, "N197–Ga217": 3.6}}, {"eV_higher": 0.39, "net_spin_moment_mu_B": 0, "new_bonds_angstrom": {"N196–N203": 1.41, "N203–N240": 1.37}, "broken_bonds_angstrom": {"Ga187–N203": 3.74, "N203–Al211": 3.35, "N203–Al215": 3.82}}, {"eV_higher": 0.42, "net_spin_moment_mu_B": 0, "new_bonds_angstrom": {"N196–N203": 1.59, "N197–N203": 1.6, "N203–N240": 1.57}, "broken_bonds_angstrom": {"Ga187–N203": 3.65, "N203–Al211": 3.69, "N203–Al215": 3.7}}]}}, {"charge": "+2", "formation_energy_eV": {"HSE06": 6.8, "HISS": 6.56, "r²SCAN": 8.07}, "in_HSE06": {"net_spin_moment_mu_B": 1, "atoms": [{"atom": "N240", "bonds_angstrom": {"N197": 1.427, "Al244": 1.941, "Al245": 2.0, "Ga251": 2.228}, "bond_angles_degrees": [100.0, 104.5, 106.1, 109.6, 111.0, 125.0], "iao_charge": -0.6, "iao_charge_in_the_clean_stack": -0.96}, {"atom": "N196", "bonds_angstrom": {"N197": 1.458, "Al216": 1.962, "Ga220": 2.057, "Al180": 2.063}, "bond_angles_degrees": [98.7, 100.0, 104.1, 108.5, 120.3, 123.4], "iao_charge": -0.61, "iao_charge_in_the_clean_stack": -0.96}, {"atom": "N197", "bonds_angstrom": {"N240": 1.427, "N196": 1.458}, "bond_angles_degrees": [119.2], "iao_charge": -0.06, "iao_charge_in_the_clean_stack": -0.96}, {"atom": "N203", "bonds_angstrom": {"Al215": 1.807, "Al211": 1.815, "Ga187": 1.864}, "bond_angles_degrees": [109.6, 111.1, 119.1], "iao_charge": -1.06, "iao_charge_in_the_clean_stack": -0.96}, {"atom": "Al181", "bonds_angstrom": {"N176": 1.832, "N169": 1.841, "N161": 1.843}, "bond_angles_degrees": [118.7, 119.2, 121.6], "iao_charge": 1.12, "iao_charge_in_the_clean_stack": 1.08}, {"atom": "Al209", "bonds_angstrom": {"N225": 1.815, "N205": 1.819, "N201": 1.845}, "bond_angles_degrees": [113.6, 116.1, 120.8], "iao_charge": 1.12, "iao_charge_in_the_clean_stack": 1.08}, {"atom": "Ga217", "bonds_angstrom": {"N206": 1.867, "N233": 1.88, "N193": 1.88}, "bond_angles_degrees": [115.1, 117.4, 120.8], "iao_charge": 0.9, "iao_charge_in_the_clean_stack": 0.84}], "distances_across_the_defect_angstrom": {"N240–N197": 1.43, "N196–N197": 1.46, "N240–N196": 2.49, "N197–N203": 2.86, "N240–N203": 3.25, "N196–N203": 3.29}, "new_bonds_angstrom": {"N196–N197": 1.46, "N197–N240": 1.43}, "broken_bonds_angstrom": {"Al181–N197": 3.91, "N197–Al209": 2.94, "N197–Ga217": 3.69}, "largest_move_of_a_host_atom_angstrom": {"within 5 Å": 1.97, "beyond": 0.17}, "hirshfeld_spins": {"N197": 0.59, "N196": 0.1, "N240": 0.09}, "hyperfine_couplings_MHz": [{"atom": "Ga251", "isotope": "Ga-69", "isotropic": 188.2, "principal_values": [172.9, 173.3, 218.5]}, {"atom": "N197", "isotope": "N-14", "isotropic": 54.1, "principal_values": [15.7, 16.0, 130.5]}, {"atom": "Al216", "isotope": "Al-27", "isotropic": 45.8, "principal_values": [42.3, 42.9, 52.1]}, {"atom": "N196", "isotope": "N-14", "isotropic": 0.3, "principal_values": [-5.0, -4.1, 9.9]}], "localised_orbitals": [{"eV": -0.28, "spin": "up", "filling": 1.0, "share_on_the_near_atoms": 0.72, "largest_shares": {"N203": 0.31, "N197": 0.12, "N240": 0.12, "N196": 0.07}}, {"eV": -0.11, "spin": "down", "filling": 1.0, "share_on_the_near_atoms": 0.78, "largest_shares": {"N203": 0.61}}, {"eV": 0.03, "spin": "up", "filling": 1.0, "share_on_the_near_atoms": 0.82, "largest_shares": {"N203": 0.3, "N197": 0.25, "N240": 0.08, "N196": 0.07}}, {"eV": 2.7, "spin": "up", "filling": 0.0, "share_on_the_near_atoms": 0.57, "largest_shares": {"Ga217": 0.24, "Al209": 0.16, "N197": 0.07, "Al181": 0.06}}, {"eV": 2.72, "spin": "down", "filling": 0.0, "share_on_the_near_atoms": 0.59, "largest_shares": {"Ga217": 0.21, "Al209": 0.17, "N197": 0.11, "Al181": 0.05}}, {"eV": 2.81, "spin": "down", "filling": 0.0, "share_on_the_near_atoms": 0.83, "largest_shares": {"N197": 0.44, "N196": 0.08, "N240": 0.08}}], "included_correction_for_periodic_images_eV": 0.33, "near_atoms_angstrom": {"N197": [-0.61, -0.22, 0.29], "N240": [-0.28, -0.01, 1.66], "N196": [-1.47, 0.74, -0.4], "N203": [1.8, 1.04, -0.6], "Al180": [-1.49, 0.85, -2.46], "Ga251": [1.59, 0.97, 2.39], "Al245": [-0.06, -1.83, 2.46], "Ga187": [1.66, 0.93, -2.46], "N176": [0.04, 0.0, -3.13], "Ga220": [-1.52, 2.75, 0.06], "Al244": [-1.71, 0.97, 2.53], "Al215": [3.21, 0.06, -0.04], "Al216": [-3.21, -0.04, 0.06], "Al211": [1.64, 2.76, -0.04], "Al209": [-1.87, -2.87, 0.11], "Ga217": [1.91, -2.89, 0.09], "N233": [1.53, -2.74, 1.92], "Al181": [0.05, -1.83, -3.22], "N225": [-1.61, -2.75, 1.9], "N205": [-3.2, -1.83, -0.57], "N206": [3.26, -1.8, -0.6], "N161": [-1.55, -2.75, -3.14], "N169": [1.62, -2.79, -3.15], "N201": [-1.55, -4.55, -0.57], "N193": [1.57, -4.59, -0.66]}}, "change of HSE06's formation energy in a cell of twice the area, eV": 0.11, "higher_forms_without_the_electronic_search": {"r²SCAN": [{"eV_higher": 0.03, "net_spin_moment_mu_B": 1, "new_bonds_angstrom": {"N197–N203": 1.48, "N197–N240": 1.46}, "broken_bonds_angstrom": {"Al181–N197": 3.91, "N197–Al209": 3.7, "N197–Ga217": 3.0}}, {"eV_higher": 0.22, "net_spin_moment_mu_B": 1, "new_bonds_angstrom": {"N196–N203": 1.48, "N203–N240": 1.47}, "broken_bonds_angstrom": {"Ga187–N203": 3.67, "N203–Al211": 3.03, "N203–Al215": 3.76}}, {"eV_higher": 0.33, "net_spin_moment_mu_B": 1, "new_bonds_angstrom": {"N196–N197": 1.27}, "broken_bonds_angstrom": {"N196–Ga220": 3.41, "N197–Ga217": 3.38}}, {"eV_higher": 0.48, "net_spin_moment_mu_B": 1, "new_bonds_angstrom": {"N196–N203": 1.59, "N197–N203": 1.6, "N203–N240": 1.57}, "broken_bonds_angstrom": {"Ga187–N203": 3.4, "N203–Al211": 3.55, "N203–Al215": 3.54}}, {"eV_higher": 1.4, "net_spin_moment_mu_B": 1, "new_bonds_angstrom": {"N197–N240": 1.45}, "broken_bonds_angstrom": {"Al181–N197": 3.75, "N197–Ga217": 2.36}}]}}, {"charge": "+1", "formation_energy_eV": {"HSE06": 7.16, "HISS": 6.68, "r²SCAN": 7.44}, "in_HSE06": {"net_spin_moment_mu_B": 0, "atoms": [{"atom": "N240", "bonds_angstrom": {"Al244": 1.918, "Al245": 1.92, "Ga251": 1.965}, "bond_angles_degrees": [115.9, 116.0, 117.7], "iao_charge": -0.68, "iao_charge_in_the_clean_stack": -0.96}, {"atom": "N196", "bonds_angstrom": {"Al216": 1.9, "Al180": 1.904, "Ga220": 1.947}, "bond_angles_degrees": [114.1, 116.6, 116.8], "iao_charge": -0.68, "iao_charge_in_the_clean_stack": -0.96}, {"atom": "N197", "bonds_angstrom": {"Al209": 1.901, "Al181": 1.903, "Ga217": 1.946}, "bond_angles_degrees": [114.2, 116.7, 116.9], "iao_charge": -0.68, "iao_charge_in_the_clean_stack": -0.96}, {"atom": "N203", "bonds_angstrom": {"Al215": 1.9, "Al211": 1.902, "Ga187": 1.953}, "bond_angles_degrees": [113.4, 113.4, 120.8], "iao_charge": -0.68, "iao_charge_in_the_clean_stack": -0.96}], "distances_across_the_defect_angstrom": {"N240–N203": 3.56, "N240–N196": 3.57, "N240–N197": 3.58, "N196–N197": 3.61, "N196–N203": 3.69, "N197–N203": 3.69}, "largest_move_of_a_host_atom_angstrom": {"within 5 Å": 0.28, "beyond": 0.03}, "hirshfeld_spins": {"N197": -0.74, "N203": 0.74, "N196": 0.74, "N240": -0.73}, "localised_orbitals": [{"eV": 1.22, "spin": "up", "filling": 0.0, "share_on_the_near_atoms": 0.8, "largest_shares": {"N197": 0.37, "N240": 0.32}}, {"eV": 1.25, "spin": "down", "filling": 0.0, "share_on_the_near_atoms": 0.83, "largest_shares": {"N196": 0.35, "N203": 0.35}}, {"eV": 1.69, "spin": "down", "filling": 0.0, "share_on_the_near_atoms": 0.83, "largest_shares": {"N196": 0.36, "N203": 0.36}}], "included_correction_for_periodic_images_eV": 0.1, "near_atoms_angstrom": {"N240": [-0.02, -0.01, 2.18], "N196": [-1.83, 1.03, -0.72], "N197": [-0.03, -2.1, -0.72], "N203": [1.86, 1.08, -0.64], "N176": [-0.02, -0.01, -3.1], "Ga187": [1.6, 0.93, -2.57], "Al245": [0.0, -1.89, 2.55], "Al244": [-1.64, 0.95, 2.55], "Ga251": [1.65, 0.96, 2.54], "Al180": [-1.59, 0.93, -2.6], "Al181": [0.01, -1.85, -2.61], "Ga217": [1.64, -2.77, 0.02], "Ga220": [-1.59, 2.81, 0.02], "Al216": [-3.23, -0.03, 0.02], "Al209": [-1.64, -2.78, 0.02], "Al215": [3.26, -0.02, 0.02], "Al211": [1.61, 2.84, 0.02]}}, "change of HSE06's formation energy in a cell of twice the area, eV": 0.0, "higher_forms_without_the_electronic_search": {"HSE06": [{"eV_higher": 0.05, "net_spin_moment_mu_B": 4}], "r²SCAN": [{"eV_higher": 0.02, "net_spin_moment_mu_B": 4}, {"eV_higher": 1.3, "net_spin_moment_mu_B": 0, "new_bonds_angstrom": {"N196–N197": 1.27}, "broken_bonds_angstrom": {"N196–Ga220": 3.41, "N197–Ga217": 3.38}}, {"eV_higher": 1.47, "net_spin_moment_mu_B": 2, "new_bonds_angstrom": {"N196–N197": 1.4}, "broken_bonds_angstrom": {"N196–Ga220": 3.24, "N197–Ga217": 3.18}}, {"eV_higher": 1.61, "net_spin_moment_mu_B": 0, "new_bonds_angstrom": {"N196–N203": 1.59, "N197–N203": 1.6, "N203–N240": 1.57}, "broken_bonds_angstrom": {"Ga187–N203": 3.24, "N203–Al211": 3.47, "N203–Al215": 3.45}}, {"eV_higher": 1.67, "net_spin_moment_mu_B": 2, "new_bonds_angstrom": {"N196–N203": 1.47, "N203–N240": 1.47}, "broken_bonds_angstrom": {"Ga187–N203": 3.41, "N203–Al211": 2.92, "N203–Al215": 3.6}}, {"eV_higher": 1.95, "net_spin_moment_mu_B": 0, "new_bonds_angstrom": {"N196–N197": 1.58, "N197–N240": 1.52}, "broken_bonds_angstrom": {"Al181–N197": 3.7, "N197–Ga217": 3.6}}]}}, {"charge": "0", "formation_energy_eV": {"HSE06": 7.82, "HISS": 8.08, "r²SCAN": 7.42}, "in_HSE06": {"net_spin_moment_mu_B": 3, "atoms": [{"atom": "N240", "bonds_angstrom": {"Al244": 1.889, "Al245": 1.89, "Ga251": 1.937}, "bond_angles_degrees": [115.3, 115.3, 117.2], "iao_charge": -0.78, "iao_charge_in_the_clean_stack": -0.96}, {"atom": "N196", "bonds_angstrom": {"Al216": 1.876, "Al180": 1.878, "Ga220": 1.924}, "bond_angles_degrees": [113.2, 115.8, 116.1], "iao_charge": -0.77, "iao_charge_in_the_clean_stack": -0.96}, {"atom": "N197", "bonds_angstrom": {"Al209": 1.877, "Al181": 1.879, "Ga217": 1.924}, "bond_angles_degrees": [113.2, 115.9, 116.1], "iao_charge": -0.77, "iao_charge_in_the_clean_stack": -0.96}, {"atom": "N203", "bonds_angstrom": {"Al215": 1.883, "Al211": 1.884, "Ga187": 1.93}, "bond_angles_degrees": [112.8, 112.8, 120.2], "iao_charge": -0.75, "iao_charge_in_the_clean_stack": -0.96}], "distances_across_the_defect_angstrom": {"N240–N196": 3.47, "N240–N197": 3.48, "N240–N203": 3.48, "N196–N197": 3.51, "N196–N203": 3.61, "N197–N203": 3.61}, "largest_move_of_a_host_atom_angstrom": {"within 5 Å": 0.24, "beyond": 0.02}, "hirshfeld_spins": {"N203": 0.63, "N197": 0.59, "N196": 0.59, "N240": 0.57}, "hyperfine_couplings_MHz": [{"atom": "N203", "isotope": "N-14", "isotropic": 10.4, "principal_values": [-0.7, -0.5, 32.5]}, {"atom": "N197", "isotope": "N-14", "isotropic": 10.8, "principal_values": [0.2, 0.5, 31.6]}, {"atom": "N196", "isotope": "N-14", "isotropic": 10.8, "principal_values": [0.4, 0.6, 31.4]}, {"atom": "N240", "isotope": "N-14", "isotropic": 10.7, "principal_values": [0.5, 0.7, 30.8]}], "localised_orbitals": [{"eV": 0.46, "spin": "down", "filling": 1.0, "share_on_the_near_atoms": 0.77, "largest_shares": {"N240": 0.19, "N196": 0.17, "N197": 0.17, "N203": 0.13}}, {"eV": 1.79, "spin": "down", "filling": 0.0, "share_on_the_near_atoms": 0.83, "largest_shares": {"N203": 0.27, "N196": 0.22, "N197": 0.2, "N240": 0.06}}, {"eV": 1.84, "spin": "down", "filling": 0.0, "share_on_the_near_atoms": 0.83, "largest_shares": {"N197": 0.33, "N196": 0.27, "N203": 0.09, "N240": 0.06}}, {"eV": 1.92, "spin": "down", "filling": 0.0, "share_on_the_near_atoms": 0.83, "largest_shares": {"N240": 0.42, "N203": 0.23, "N196": 0.07}}], "included_correction_for_periodic_images_eV": 0.0, "near_atoms_angstrom": {"N240": [-0.02, -0.01, 2.13], "N196": [-1.78, 1.0, -0.69], "N197": [-0.03, -2.04, -0.69], "N203": [1.82, 1.06, -0.63], "N176": [-0.02, -0.01, -3.12], "Al245": [0.0, -1.86, 2.52], "Al244": [-1.61, 0.93, 2.52], "Ga251": [1.62, 0.94, 2.51], "Ga187": [1.59, 0.92, -2.54], "Al180": [-1.58, 0.92, -2.56], "Al181": [0.01, -1.83, -2.56], "Ga217": [1.61, -2.75, 0.02], "Al216": [-3.19, -0.02, 0.02], "Al209": [-1.61, -2.76, 0.02], "Ga220": [-1.58, 2.78, 0.02], "Al215": [3.23, -0.02, 0.02], "Al211": [1.6, 2.81, 0.02]}}, "change of HSE06's formation energy in a cell of twice the area, eV": 0.0, "higher_forms_without_the_electronic_search": {"HSE06": [{"eV_higher": 0.08, "net_spin_moment_mu_B": 1}], "r²SCAN": [{"eV_higher": 0.12, "net_spin_moment_mu_B": 1}]}}, {"charge": "−1", "formation_energy_eV": {"HSE06": 9.2, "HISS": 9.75, "r²SCAN": 8.32}, "in_HSE06": {"net_spin_moment_mu_B": 2, "atoms": [{"atom": "N240", "bonds_angstrom": {"Al244": 1.897, "Al245": 1.899, "Ga251": 1.945}, "bond_angles_degrees": [116.7, 116.7, 118.6], "iao_charge": -0.69, "iao_charge_in_the_clean_stack": -0.96}, {"atom": "N196", "bonds_angstrom": {"Al216": 1.885, "Al180": 1.89, "Ga220": 1.934}, "bond_angles_degrees": [113.9, 116.7, 118.2], "iao_charge": -0.69, "iao_charge_in_the_clean_stack": -0.96}, {"atom": "N197", "bonds_angstrom": {"Al209": 1.809, "Al181": 1.82, "Ga217": 1.871}, "bond_angles_degrees": [110.7, 114.9, 115.6], "iao_charge": -1.03, "iao_charge_in_the_clean_stack": -0.96}, {"atom": "N203", "bonds_angstrom": {"Al211": 1.811, "Al215": 1.818, "Ga187": 1.872}, "bond_angles_degrees": [110.0, 110.9, 119.7], "iao_charge": -1.04, "iao_charge_in_the_clean_stack": -0.96}], "distances_across_the_defect_angstrom": {"N240–N203": 3.45, "N240–N197": 3.47, "N196–N197": 3.51, "N197–N203": 3.54, "N240–N196": 3.57, "N196–N203": 3.6}, "largest_move_of_a_host_atom_angstrom": {"within 5 Å": 0.25, "beyond": 0.02}, "hirshfeld_spins": {"N196": 0.72, "N240": 0.71}, "hyperfine_couplings_MHz": [{"atom": "N196", "isotope": "N-14", "isotropic": 15.6, "principal_values": [-3.3, -3.0, 53.2]}, {"atom": "N240", "isotope": "N-14", "isotropic": 15.8, "principal_values": [-3.0, -2.7, 53.0]}, {"atom": "Al180", "isotope": "Al-27", "isotropic": -13.9, "principal_values": [-14.5, -14.4, -12.7]}, {"atom": "N197", "isotope": "N-14", "isotropic": 4.4, "principal_values": [2.0, 2.3, 8.9]}], "localised_orbitals": [{"eV": 0.45, "spin": "up", "filling": 1.0, "share_on_the_near_atoms": 0.73, "largest_shares": {"N197": 0.35, "N203": 0.25}}, {"eV": 0.48, "spin": "down", "filling": 1.0, "share_on_the_near_atoms": 0.74, "largest_shares": {"N203": 0.28, "N197": 0.26, "N240": 0.06, "N196": 0.04}}, {"eV": 0.77, "spin": "up", "filling": 1.0, "share_on_the_near_atoms": 0.79, "largest_shares": {"N203": 0.4, "N197": 0.28}}, {"eV": 1.07, "spin": "down", "filling": 1.0, "share_on_the_near_atoms": 0.81, "largest_shares": {"N203": 0.35, "N197": 0.35}}, {"eV": 2.2, "spin": "down", "filling": 0.0, "share_on_the_near_atoms": 0.82, "largest_shares": {"N196": 0.3, "N240": 0.3, "N197": 0.07, "N203": 0.05}}, {"eV": 2.51, "spin": "down", "filling": 0.0, "share_on_the_near_atoms": 0.82, "largest_shares": {"N196": 0.37, "N240": 0.36}}], "included_correction_for_periodic_images_eV": 0.1, "near_atoms_angstrom": {"N197": [-0.05, -2.0, -0.66], "N203": [1.77, 1.04, -0.57], "N240": [-0.02, -0.01, 2.19], "N196": [-1.83, 1.03, -0.71], "Ga187": [1.59, 0.92, -2.43], "Al181": [0.0, -1.83, -2.47], "N176": [-0.02, -0.01, -3.11], "Ga251": [1.64, 0.95, 2.48], "Ga217": [1.55, -2.71, -0.01], "Al245": [0.0, -1.88, 2.5], "Al244": [-1.63, 0.94, 2.53], "Al180": [-1.57, 0.92, -2.58], "Al209": [-1.56, -2.75, -0.01], "Al215": [3.18, 0.03, -0.01], "Al211": [1.63, 2.76, -0.01], "Ga220": [-1.56, 2.8, 0.02], "Al216": [-3.2, -0.04, 0.02]}}, "change of HSE06's formation energy in a cell of twice the area, eV": -0.01, "higher_forms_without_the_electronic_search": {"r²SCAN": [{"eV_higher": 0.69, "net_spin_moment_mu_B": 0}, {"eV_higher": 2.21, "net_spin_moment_mu_B": 0, "new_bonds_angstrom": {"N196–Al244": 2.0}, "broken_bonds_angstrom": {"Al244–N260": 2.65}}]}}, {"charge": "−2", "formation_energy_eV": {"HSE06": 10.98, "HISS": 11.98, "r²SCAN": 9.64}, "in_HSE06": {"net_spin_moment_mu_B": 1, "atoms": [{"atom": "N240", "bonds_angstrom": {"Al244": 1.807, "Al245": 1.818, "Ga251": 1.867}, "bond_angles_degrees": [116.2, 116.8, 119.1], "iao_charge": -1.05, "iao_charge_in_the_clean_stack": -0.96}, {"atom": "N196", "bonds_angstrom": {"Al216": 1.884, "Al180": 1.885, "Ga220": 1.933}, "bond_angles_degrees": [114.9, 117.5, 117.6], "iao_charge": -0.68, "iao_charge_in_the_clean_stack": -0.96}, {"atom": "N197", "bonds_angstrom": {"Al181": 1.797, "Al209": 1.8, "Ga217": 1.86}, "bond_angles_degrees": [112.6, 115.3, 117.0], "iao_charge": -1.05, "iao_charge_in_the_clean_stack": -0.96}, {"atom": "N203", "bonds_angstrom": {"Al211": 1.805, "Al215": 1.81, "Ga187": 1.852}, "bond_angles_degrees": [111.5, 112.5, 119.7], "iao_charge": -1.05, "iao_charge_in_the_clean_stack": -0.96}], "distances_across_the_defect_angstrom": {"N240–N203": 3.52, "N240–N197": 3.54, "N196–N197": 3.55, "N240–N196": 3.58, "N197–N203": 3.61, "N196–N203": 3.64}, "largest_move_of_a_host_atom_angstrom": {"within 5 Å": 0.26, "beyond": 0.04}, "hirshfeld_spins": {"N196": 0.73}, "hyperfine_couplings_MHz": [{"atom": "N196", "isotope": "N-14", "isotropic": 31.8, "principal_values": [-6.7, -6.0, 107.9]}, {"atom": "Ga220", "isotope": "Ga-69", "isotropic": -102.9, "principal_values": [-104.6, -103.7, -100.5]}, {"atom": "Al216", "isotope": "Al-27", "isotropic": -30.1, "principal_values": [-31.5, -30.8, -27.9]}, {"atom": "Al180", "isotope": "Al-27", "isotropic": -28.6, "principal_values": [-30.2, -29.6, -26.0]}], "localised_orbitals": [{"eV": 1.29, "spin": "up", "filling": 1.0, "share_on_the_near_atoms": 0.8, "largest_shares": {"N197": 0.34, "N203": 0.34}}, {"eV": 1.36, "spin": "up", "filling": 1.0, "share_on_the_near_atoms": 0.78, "largest_shares": {"N240": 0.43, "N203": 0.14, "N197": 0.12}}, {"eV": 1.36, "spin": "down", "filling": 1.0, "share_on_the_near_atoms": 0.81, "largest_shares": {"N203": 0.39, "N197": 0.28}}, {"eV": 1.44, "spin": "down", "filling": 1.0, "share_on_the_near_atoms": 0.78, "largest_shares": {"N240": 0.42, "N197": 0.19, "N203": 0.08}}, {"eV": 2.7, "spin": "down", "filling": 0.0, "share_on_the_near_atoms": 0.83, "largest_shares": {"N196": 0.68}}], "included_correction_for_periodic_images_eV": 0.38, "near_atoms_angstrom": {"N197": [-0.05, -2.04, -0.7], "N203": [1.8, 1.06, -0.6], "N240": [-0.04, 0.0, 2.2], "N196": [-1.83, 1.03, -0.72], "Ga251": [1.57, 0.91, 2.46], "Ga187": [1.6, 0.93, -2.44], "Al245": [0.0, -1.8, 2.5], "Al181": [0.01, -1.84, -2.48], "Ga217": [1.54, -2.71, 0.0], "Al244": [-1.56, 0.91, 2.54], "N176": [-0.01, -0.01, -3.12], "Al180": [-1.56, 0.92, -2.58], "Al209": [-1.55, -2.75, 0.0], "Al215": [3.17, 0.03, -0.01], "Al216": [-3.19, -0.04, 0.04], "Ga220": [-1.56, 2.79, 0.04], "Al211": [1.63, 2.75, -0.01]}}, "change of HSE06's formation energy in a cell of twice the area, eV": 0.04}, {"charge": "−3", "formation_energy_eV": {"HSE06": 13.11, "HISS": 14.61, "r²SCAN": 11.29}, "in_HSE06": {"net_spin_moment_mu_B": 0, "atoms": [{"atom": "N240", "bonds_angstrom": {"Al244": 1.811, "Al245": 1.811, "Ga251": 1.859}, "bond_angles_degrees": [118.0, 118.1, 120.4], "iao_charge": -1.05, "iao_charge_in_the_clean_stack": -0.96}, {"atom": "N196", "bonds_angstrom": {"Al180": 1.792, "Al216": 1.795, "Ga220": 1.847}, "bond_angles_degrees": [113.6, 116.5, 116.6], "iao_charge": -1.06, "iao_charge_in_the_clean_stack": -0.96}, {"atom": "N197", "bonds_angstrom": {"Al181": 1.793, "Al209": 1.796, "Ga217": 1.847}, "bond_angles_degrees": [113.7, 116.5, 116.6], "iao_charge": -1.06, "iao_charge_in_the_clean_stack": -0.96}, {"atom": "N203", "bonds_angstrom": {"Al215": 1.8, "Al211": 1.802, "Ga187": 1.85}, "bond_angles_degrees": [112.1, 112.1, 121.0], "iao_charge": -1.06, "iao_charge_in_the_clean_stack": -0.96}], "distances_across_the_defect_angstrom": {"N196–N197": 3.54, "N240–N203": 3.59, "N196–N203": 3.62, "N240–N196": 3.62, "N240–N197": 3.63, "N197–N203": 3.63}, "largest_move_of_a_host_atom_angstrom": {"within 5 Å": 0.34, "beyond": 0.05}, "localised_orbitals": [{"eV": 0.96, "spin": "both", "filling": 1.0, "share_on_the_near_atoms": 0.71, "largest_shares": {"N240": 0.17, "N196": 0.15, "N203": 0.14, "N197": 0.14}}, {"eV": 1.66, "spin": "both", "filling": 1.0, "share_on_the_near_atoms": 0.78, "largest_shares": {"N240": 0.32, "N203": 0.2, "N196": 0.12, "N197": 0.06}}, {"eV": 1.72, "spin": "both", "filling": 1.0, "share_on_the_near_atoms": 0.79, "largest_shares": {"N203": 0.27, "N197": 0.24, "N240": 0.15}}, {"eV": 1.79, "spin": "both", "filling": 1.0, "share_on_the_near_atoms": 0.8, "largest_shares": {"N196": 0.39, "N197": 0.24, "N203": 0.07}}], "included_correction_for_periodic_images_eV": 0.86, "near_atoms_angstrom": {"N196": [-1.8, 1.01, -0.69], "N197": [-0.03, -2.06, -0.69], "N203": [1.82, 1.06, -0.59], "N240": [-0.02, -0.01, 2.3], "Ga187": [1.58, 0.92, -2.42], "Ga251": [1.58, 0.92, 2.46], "Al181": [0.0, -1.83, -2.47], "Al180": [-1.58, 0.92, -2.47], "Al245": [0.01, -1.81, 2.51], "Al244": [-1.56, 0.91, 2.51], "N176": [-0.02, -0.01, -3.12], "Ga217": [1.55, -2.72, 0.0], "Al216": [-3.13, 0.03, 0.0], "Ga220": [-1.58, 2.71, 0.0], "Al209": [-1.55, -2.73, 0.0], "Al215": [3.18, 0.03, -0.01], "Al211": [1.62, 2.75, -0.01]}}, "change of HSE06's formation energy in a cell of twice the area, eV": 0.05}], "charges_tried_and_not_held": {"r²SCAN": {"+4": "a hole lay in the stack's own filled states, wholly or in part"}}, "agreement_of_the_functionals": {"formation_energies_of_one_sign": "8 of 8"}, "run_times": ["r²SCAN relaxation in our DFT code (320 atoms): 85 s on 16 vCPUs (AMD EPYC).", "search of the defect's forms with the learned potential PET-MAD, 2 runs (319 atoms): 701 to 719 s each on 16 vCPUs (AMD EPYC).", "r²SCAN single point with a search for lower states in our DFT code (320 atoms): 108 s on 32 vCPUs (AMD EPYC).", "r²SCAN rough single points on the proposed forms in our DFT code, 4 runs (319 atoms): 263 to 612 s each on 16 vCPUs (Intel Xeon).", "r²SCAN relaxation in our DFT code, 60 runs (319 to 320 atoms): 12 to 74 s each on one H100.", "relaxations with a learned potential, and not DFT, 14 runs (319 atoms): 8 to 21 s each on one shared H100.", "r²SCAN single point with a search for lower states in our DFT code, 7 runs (319 atoms): 15 to 46 s each on one H100.", "HSE06 relaxation in our DFT code (320 atoms): 271 s on 32 vCPUs (AMD EPYC).", "HSE06 single point with a search for lower states in our DFT code (320 atoms): 49 s on one H200.", "HSE06 relaxation in our DFT code, 18 runs (319 to 639 atoms): 17 to 159 s each on one H100.", "HSE06 single point with a search for lower states in our DFT code, 20 runs (319 atoms): 49 to 346 s each on one H100.", "HISS single point with a search for lower states in our DFT code, 8 runs (319 atoms): 64 to 248 s each on one H100.", "HISS single point with a search for lower states in our DFT code (320 atoms): 75 s on one H200.", "TASK single point with a search for lower states in our DFT code, 8 runs (319 atoms): 16 to 61 s each on one H100.", "TASK single point with a search for lower states in our DFT code (320 atoms): 121 s on 32 vCPUs (AMD EPYC).", "HSE06 relaxation in our DFT code (640 atoms): 41 s on one H200."]}